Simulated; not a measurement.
{"fragment": "Mo(NH2)(PF3)3", "formula": "MoP3H2NF9", "face": "β-Mo₂N(001)", "about": "Part of a network of reactions for the thermal atomic layer deposition of Mo2N on itself. The slab was cut from the crystal at rev-vdW-DF2's lattice (a = 4.244, c = 7.987 Å), and is 10.3 Å thick, with its lowest 67% of atoms held and Mo and N outermost. In rev-vdW-DF2 it had the lowest surface energy of 12 endings with the film's own formula, of 8 low-index faces that aren't polar, each in its smallest cell. In rev-vdW-DF2's tests of this slab with Cl, CO and an adatom, a finer k-mesh than the energies' moved an energy of adsorption by up to 0.03 eV (1.3%), a wider cell (where the site was the same) by 0.01 eV (0.4%), and more held layers by 0.01 eV (0.6%), where the percentages are of those energies' mean size. In rev-vdW-DF2 3.5% of the bulk crystal's phonon modes are imaginary, down to 125i cm⁻¹, so it may distort, though this slab didn't. By that functional's static energies this ending would take up more N wherever the film is stable, so a lone fragment here binds to a face that would probably be partly covered. Vibrations are taken on a rigid slab, so by the reduced mass the stretch of a bond to one of its N, other than H's, can be a quarter or more too low. The film is taken to be this form of the crystal, though it may grow in another, or be amorphous.", "method": "Plane-wave PAW DFT. rev-vdW-DF2 made the structures and vibrations, from starts that learned potentials proposed, and r²SCAN+rVV10, optB88-vdW and RPBE are single points on those structures. optB88-vdW is close kin to rev-vdW-DF2, so their agreement shows little, and RPBE has no dispersion, so it binds large fragments too weakly. A star marks what is adsorbed. Each fragment is alone in its cell on a clean face, where a film that grows is crowded and rough. Energies are electronic, with no zero-point energy unless they say so. The slab is Mo108N54, with its lowest 108 atoms held, in a cell of 1.62 nm² by 27.5 Å, with a dipole correction. Its k-mesh is 2×2 shifted for structures and 2×2 shifted for energies, which are extrapolated from a Gaussian smearing of 0.2 eV. Each energy had a search for lower electronic states. rev-vdW-DF2's also tested for a magnet, and the other methods have spin only where it found one. Free molecules and solids were relaxed in rev-vdW-DF2 too, in cells and meshes of their own, and each method has one cutoff for them and the slab. Atoms count as bonded within 1.22 times the sum of their covalent radii plus 0.1 Å, and hollows of different stacking aren't told apart. Wavenumbers are with the slab held still, so by the reduced mass the stretch of a bond to one of its atoms is too low, by up to about half where that atom is much the lighter.", "search": "The learned potential PET-MAD relaxed 112 starts, which were made by docking it at random sites. It then tried 96 changes to the lowest. Another learned potential relaxed 144 more starts. DFT relaxed 4 of the proposed structures.", "known_errors": ["Against 9 binding energies of H, O and small molecules on Ru, Rh and Ir, derived from measurements, the mean absolute error was 0.33 eV (29% of the mean size) in rev-vdW-DF2, 0.49 (43%) in r²SCAN+rVV10, 0.33 (29%) in optB88-vdW and 0.29 (25%) in RPBE. In rev-vdW-DF2, all of them were too strong. RPBE's error is mostly that of NH₃ and two alkanes, which it binds too weakly or not at all. In rev-vdW-DF2, 7 differences between them of over 0.2 eV (0.61 on average) were 25% off, and 100% had the right sign. So rev-vdW-DF2 missed our pass mark (0.2 eV and 25%, with differences under 50% off and 85% right in sign). Trends between faces are barely tested. No measured case had a halogen, a precursor or a large ligand, or was on Mo or a compound.", "In all 26 whole reactions that were checked against tabulated enthalpies (of metal halides, carbonyls and RuO₄), all four methods put the way from the gaseous precursor to the film too far uphill, by a mean 1.6 to 1.9 eV a molecule (47% to 57% of the mean size). Their spread doesn't show this error, and how it's shared among the steps is unknown.", "A random 75 early fragments were searched again, about three times as hard and from another seed. In rev-vdW-DF2 that found a state over 0.1 eV lower (3% of a mean formation energy) in 6 of them, by at most 0.8 eV. The larger ones among them had had about 50 to 65 starts on PET-MAD, where later ones have 112."], "first_starts_that_became_something_else_on_PET-MAD": {"Mo(NH2)(PF2)(PF3)2* + F*": 25, "Mo(NH2)(PF2)F(PF3)2*": 8, "Mo(NH2)(PF2)2(PF3)* + 2 F*": 7, "Mo(NH2)(PF2)(PF3)* + PF2* + 2 F*": 4, "others": 32}, "formation_energy_eV": {"reaction": "Mo(solid) + 9 HF(g) + 3 PH3(g) + NH3(g) → Mo(NH2)(PF3)3* + 9.5 H2(g)", "rev-vdW-DF2": -8.86, "r²SCAN+rVV10": -9.91, "optB88-vdW": -9.46, "RPBE": -5.16, "range": "4.75 eV, 57% of their mean size (1.05 eV without RPBE)", "signs": "agree"}, "in_rev-vdW-DF2": {"bonded": "Mo to 4 Mo; F to 1 Mo (×2); P to 1 Mo; N to 1 Mo", "bonds_to_the_slab_Å": {"Mo1–Mo(s)": [2.76, 2.89, 2.89, 3.13], "F10–Mo(s)": [2.29], "P11–Mo(s)": [2.64], "F13–Mo(s)": [2.29], "N14–Mo(s)": [2.12]}, "own_bonds_Å": {"Mo1–P3": 2.31, "F2–P3": 1.61, "P3–F4": 1.61, "P3–F5": 1.59, "Mo1–P7": 2.31, "F6–P7": 1.61, "P7–F8": 1.59, "P7–F9": 1.61, "Mo1–P11": 2.29, "F10–P11": 1.79, "P11–F12": 1.6, "P11–F13": 1.79, "Mo1–N14": 2.21}, "bader_charge_e": -1.2, "bader_charges_e": {"Mo1": 0.62, "F2": -0.82, "P3": 2.1, "F4": -0.81, "F5": -0.79, "F6": -0.81, "P7": 2.1, "F8": -0.79, "F9": -0.82, "F10": -0.77, "P11": 1.51, "F12": -0.78, "F13": -0.76, "N14": -1.14}, "work_function_eV": {"clean": 4.16, "with_it": 5.03}, "d_band_centre_of_the_bonded_atoms_when_clean_eV": -0.33, "largest_move_of_a_slab_atom_Å": 0.18, "wavenumbers_cm-1": "34 42 46 47 50 54 78 92 105 114 116 125 179 191 200 212 216 245 251 259 280 305 312 326 330 336 356 361 384 424 430 475 477 485 508 643 728 737 739 743 758 778 824 850 856 1510 3365 3443", "poses_and_their_eV_above_it_on_the_structures_mesh": [["Mo to 4 Mo; F to 1 Mo (×2); P to 1 Mo; N to 1 Mo", 0.0], ["Mo to 4 Mo; P to 1 Mo; N to 1 Mo", 0.28], ["Mo to 4 Mo and 1 N; F to 1 Mo; P to 1 Mo; N to 1 Mo", 0.3]], "structure_Å": "Mo1 0.00 0.00 1.72; F2 -0.86 -3.14 2.82; P3 0.03 -1.83 3.13; F4 1.41 -2.61 3.38; F5 -0.40 -1.75 4.66; F6 1.41 2.61 3.38; P7 0.02 1.84 3.13; F8 -0.41 1.76 4.65; F9 -0.86 3.14 2.81; F10 -3.48 1.27 1.88; P11 -2.25 0.00 2.15; F12 -2.74 0.00 3.67; F13 -3.48 -1.28 1.88; N14 2.20 0.00 1.87; H15 2.59 -0.83 2.33; H16 2.59 0.83 2.33; Mo(s) -1.71 0.00 -0.44; Mo(s) 2.45 0.00 -0.23; Mo(s) 0.39 -2.09 -0.23; Mo(s) 0.39 2.09 -0.23; Mo(s) -3.88 2.05 -0.23; Mo(s) -3.88 -2.06 -0.23"}, "run_times": ["a search for a fragment's poses with the learned potential PET-MAD (178 atoms): 2,503 s on 16 vCPUs (Intel Xeon).", "relaxations with a learned potential, and not DFT (178 atoms): 29 s on one shared H100.", "rev-vdW-DF2 relaxation of a slab, 5 runs (162 to 178 atoms): 446 to 2,006 s each on 16 vCPUs (AMD EPYC, Intel Xeon).", "rev-vdW-DF2 single point on a slab, with a search for lower electronic states, 3 runs (162 to 178 atoms): 73 to 950 s each on 16 vCPUs (AMD EPYC, Intel Xeon).", "r²SCAN+rVV10 single point on a slab, with a search for lower electronic states, 2 runs (162 to 178 atoms): 229 to 496 s each on 16 vCPUs (AMD EPYC, Intel Xeon).", "optB88-vdW single point on a slab, with a search for lower electronic states, 2 runs (162 to 178 atoms): 88 to 128 s each on 16 vCPUs (AMD EPYC, Intel Xeon).", "RPBE single point on a slab, with a search for lower electronic states, 2 runs (162 to 178 atoms): 68 to 89 s each on 16 vCPUs (AMD EPYC).", "rev-vdW-DF2 force constants of an adsorbate by finite differences in the DFT code, 3 runs (178 atoms): 2,647 to 6,059 s each on 16 vCPUs (AMD EPYC, Intel Xeon)."]}